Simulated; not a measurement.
{"formula": "Y2ZrGe2", "space_group": "P4/mbm", "property": "plasma frequency and Fermi velocity", "method": {"name": "r²SCAN", "program": "The DFT code and BoltzTraP2 26.3.1", "known_error": "In our tests on 28 metals, its plasma frequencies missed the measured ones by 13% in the median and were mostly too high, most of all in the magnets Fe and FeSn, at 1.7 and 2.6 times the measured."}, "notes": ["BoltzTraP2 interpolated the bands from 792 irreducible k-points. The sums over the Fermi surface are at 300 K, without spin–orbit coupling. The plasma frequency is Drude's, unscreened. All electrons are taken to have one mean free path λ, which isn't calculated. Correlations that make electrons heavier are left out.", "These are the figures of the magnetic order that is given, and can change much with that order.", "The remaining notes are on the crystal's structure and ground state.", "r²SCAN can give a metal moments that are too large, or that the real one lacks, and can choose the wrong order."], "values": {"plasma_frequency_eV": 1.59, "rms_fermi_velocity_1e5_m_per_s": 2.0, "resistivity_times_mean_free_path_1e-16_ohm_m2": 44.2, "lowest_plasma_frequency_eV": 1.55, "highest_plasma_frequency_eV": 1.61, "resistivity_times_mean_free_path_along_best_axis_1e-16_ohm_m2": 41.5, "resistivity_times_mean_free_path_along_worst_axis_1e-16_ohm_m2": 50.6}, "structure": {"cell": {"a": 7.378, "c": 4.22}, "sites": [["Y", "4g", 0.1763, 0.6763, 0], ["Zr", "2b", 0, 0, 0.5], ["Ge", "4h", 0.375, 0.875, 0.5]], "relaxed_in": "r²SCAN", "starting_structure": "a calculated one from the Alexandria database"}, "ground_state": {"method": "r²SCAN", "program": "dft", "energy_above_hull_meV_per_atom": 99, "magnetic_order": "antiferromagnetic"}, "notes_on_the_results": {"notes": ["The plasma frequency is 1.61 eV in the ab plane and 1.55 along c, with a root mean square of 1.59. On their own k-mesh, these sums have 0.56 states per eV and atom at the Fermi level.", "The resistivity times λ is 41.5 × 10⁻¹⁶ Ω m² in the ab plane and 50.6 along c, with a harmonic mean of 44.2."]}, "run_times": {"this_property": ["r²SCAN single point with band energies, 10 runs (20 atoms, 192 k-points, spin-polarised): from 40 s (bands at 30 k-points) to 6.5 min (bands at 396 k-points) on 16 vCPUs, summing to 18 min.", "BoltzTraP2, band interpolation and Boltzmann transport, 5 runs (20 atoms, 22 bands): from 3 s (30 irreducible k-points) to 12 s (792 irreducible k-points) on 4 vCPUs (AMD EPYC), summing to 26 s.", "Together these used 4.9 vCPU-hours."]}}